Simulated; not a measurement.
{"formula": "RhSn3", "space_group": "Cmce", "property": "electric field gradients and quadrupole couplings", "method": {"name": "r²SCAN", "program": "dft", "known_error": "In our tests on 74 crystals, 83 quadrupole couplings of various elements lay typically 10% from the measured ones, and within 25% four times in five, though small ones can be far off."}, "notes": ["The gradients are for atoms at rest. Vzz is the tensor's principal value of largest size. A site's number counts its element's sites in the structure's order.", "Spin–orbit coupling is left out, which can move the gradients at and beside Sn. In our tests it moved some heavy elements' by next to nothing, and Bi's in Bi₂Se₃ by over half.", "The remaining notes are on the crystal's structure and ground state.", "r²SCAN puts grey tin, the reference for Sn, about 0.1 eV per atom too far below white tin, the metal (against the real difference in Mehl et al., arXiv:2010.07168). So a metal's formation energy can be about 0.1 eV too high for each Sn atom, as our fit to measured intermetallics also finds, with a wide scatter. That changes its energy above the hull only where elemental Sn is a competing phase."], "caution": "Some of these results are doubtful; see the notes after them.", "structure": {"cell": {"a": 17.275, "b": 6.364, "c": 6.37}, "sites": [["Rh", "8d", 0.0836, 0, 0], ["Sn", "8f", 0, 0.1604, 0.3395], ["Sn", "16g", 0.1677, 0.1782, 0.6792]], "relaxed_in": "r²SCAN", "starting_structure": "a calculated one, made by putting other elements into a structure from the Materials Project or the Crystallography Open Database and relaxing it with the learned potential PET-OMat"}, "values": {"sites": {"Rh": {"Vzz_1e21_V_per_m2": -1.55, "asymmetry": 0.62, "Vzz_axis": "along a (towards a neighbouring Rh)"}, "Sn1": {"Vzz_1e21_V_per_m2": 11.3, "asymmetry": 0.74}, "Sn2": {"Vzz_1e21_V_per_m2": 10.1, "asymmetry": 0.49}}}, "ground_state": {"method": "r²SCAN", "program": "dft", "energy_above_hull_meV_per_atom": 37, "magnetic_order": "none"}, "notes_on_the_results": {"notes": ["By Löwdin's projections, Rh's d orbitals hold 8.49 electrons, and dxy + dx²−y² − (dxz + dyz)/2 − dz² is −0.02, with z along the axis of Vzz. These counts move charge from anions to cations, so they compare only between sites with like neighbours, and to about 0.03 electron. A positive imbalance makes Vzz more positive, but uneven p orbitals, which aren't counted, often outweigh it.", "At Sn1 and Sn2, a coarser mesh of k-points may change the gradient by up to a quarter, or by 0.04 × 10²¹ V/m² where it is small."]}, "run_times": {"this_property": ["r²SCAN single point with electric field gradients, 2 runs (16 atoms): 19 s (270 k-points) and 24 s (560 k-points) on 16 vCPUs (AMD EPYC).", "r²SCAN single point (16 atoms, 270 k-points): 23 s on 16 vCPUs (AMD EPYC).", "Together these used 18 vCPU-minutes."]}}